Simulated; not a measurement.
{"formula": "Mg3Pt2Ag", "space_group": "Cmmm", "property": "Bader charges", "method": {"name": "r²SCAN, with Bader's analysis of the density", "program": "our DFT code", "known_error": "In our tests on over 100 crystals, our DFT code's and VASP's mean charges of an element differed by 0.01 e in the median, and by about 0.3 e at most, in perchlorates, where our DFT code's match a calculation with all the electrons."}, "notes": ["A Bader charge is not an oxidation state: in a salt it's usually smaller, and in an alloy it also counts how the atoms share the space.", "Our own script averages the atoms' charges, and gives any maximum of the density on a bond between two like atoms of a non-metal or metalloid to those atoms.", "Electrons between the atoms, as in an electride, count as an atom's unless the density has a maximum there.", "The values leave out spin–orbit coupling."], "structure": {"cell": {"a": 4.634, "b": 14.046, "c": 3}, "sites": [["Mg", "2a", 0, 0, 0], ["Mg", "4i", 0, 0.3224, 0], ["Pt", "4j", 0, 0.1584, 0.5], ["Ag", "2c", 0.5, 0, 0.5]], "relaxed_in": "r²SCAN", "starting_structure": "a calculated one from the Alexandria database"}, "values": {"mean_charges_e": {"Mg": 1.61, "Pt": -1.97, "Ag": -0.89}, "mean_basin_volumes_Å3": {"Mg": 5.4, "Pt": 28.9, "Ag": 23.6}}, "ground_state": {"method": "r²SCAN", "program": "our DFT code", "energy_above_hull_meV_per_atom": 14, "magnetic_order": "none"}, "run_times": {"this_property": ["Our DFT code, r²SCAN single point with Bader charges (6 atoms, 972 k-points): 22 s on 4 vCPUs (AMD EPYC)."]}}